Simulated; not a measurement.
{"formula": "Na2O2", "space_group": "P-62m", "property": "relaxed structure and formation energy", "method": {"name": "r²SCAN", "program": "dft", "known_error": "On oxides and halides in our tests, it missed measured formation enthalpies by 0.07 eV per atom and volumes by 1% on average. Its competing phases and elements may have used one too. Put on one zero, their energies agreed within 0.13 meV per atom in nine of ten, but about one magnetic run in fifty ended in another state."}, "notes": ["The hull is built from a list of measured and predicted phases of these elements, in the same method. Most of those were relaxed by a learned potential and then loosely by DFT, which in a few left the potential's cell as it was.", "A label such as Na1 counts that element's sites, in the structure's order.", "The formation energy is relative to bcc Na and O₂ molecules.", "The gap in r²SCAN is typically 20 to 30% too narrow, by our tests."], "structure": {"cell": {"a": 6.156, "c": 4.435}, "sites": [["Na", "3f", 0.2999, 0, 0], ["Na", "3g", 0.6343, 0, 0.5], ["O", "2e", 0, 0, 0.3289], ["O", "4h", "1/3", "2/3", 0.1732]], "relaxed_in": "r²SCAN", "before_relaxation": {"source": "a measured one from the Crystallography Open Database", "space_group": "P-62m", "cell": {"a": 6.22, "c": 4.47}, "sites": [["Na", "3f", 0.276, 0, 0], ["Na", "3g", 0.634, 0, 0.5], ["O", "2e", 0, 0, 0.333], ["O", "4h", "1/3", "2/3", 0.167]]}}, "values": {"formation_energy_eV_per_atom": -1.197, "energy_above_hull_meV_per_atom": 0, "cohesive_energy_eV_per_atom": 3.16, "band_gap_eV": 2.5, "gap_is_direct": false, "least_direct_gap_eV": 2.94, "density_g_per_cm3": 2.67, "volume_Å3_per_atom": 12.13, "magnetic_order": "none", "dimensions_of_bonding": 3, "is_polar": false, "nearest_neighbours_Å": {"O–O": 1.52, "Na–O": 2.29}, "neighbours": {"Na1": "6 O (4 at 2.29 and 2 at 2.35 Å)", "Na2": "6 O (2 at 2.38 and 4 at 2.44 Å)", "O1": "1 O at 1.52 Å and 6 Na (3 at 2.35 and 3 at 2.38 Å)", "O2": "1 O at 1.54 Å and 6 Na (3 at 2.29 and 3 at 2.44 Å)"}, "shortest_distances_of_other_pairs_Å": {"Na–Na": 3.03}, "lowest_mixture_of_other_formulas": [{"formula": "Na4(O2)3", "space_group": "Cc", "share_of_atoms": 0.625, "formation_energy_eV_per_atom": -0.985, "structure_is_by_analogy": true}, {"formula": "Na2O", "space_group": "Fm-3m", "share_of_atoms": 0.375, "formation_energy_eV_per_atom": -1.356, "structure_is_from": "the Materials Project"}], "energy_above_that_mixture_meV_per_atom": -73}, "measured": ["Measured at an unlisted temperature: a = 6.220 Å and c = 4.470 Å (Tallman et al., Journal of the American Chemical Society 79, 2979, 1957; COD 4124685). The relaxed volume is 2.8% smaller. In the measured cell, the relaxed fractional coordinates put every atom within 0.15 Å of its measured place. One O atom's nearest O in the measured crystal lies at 1.49 Å, and in the relaxed one those two lie 1.54 Å apart. Either the calculation or the measurement may be at fault, since published coordinates are often much less sure than the cell.", "The measured enthalpy of formation is −1.329 eV per atom, at room temperature, taken here to be of the form with space group P-62m (quoted by Friedrich et al., arXiv:1811.08952, 2018).", "The measured heat capacity is 22.3 J/(K·mol of atoms), at 298 K, from a thermochemical table (quoted by the CRC Handbook of Chemistry and Physics, 2000).", "The measured standard entropy is 23.75 J/(K·mol of atoms), at 298 K (quoted by the CRC Handbook of Chemistry and Physics, 2000).", "The measured linear thermal expansion is 29.9 × 10⁻⁶/K, from room temperature to 673 K, by powder diffraction (Wang et al., Inorganic Chemistry, 2020). Expansion usually quickens as a crystal warms, so a value that takes in higher temperatures tends to lie above the one at 300 K.", "The measured linear thermal expansion is 28.9 × 10⁻⁶/K, along c, from room temperature to 673 K, by powder diffraction (Wang et al., Inorganic Chemistry, 2020). Expansion usually quickens as a crystal warms, so a value that takes in higher temperatures tends to lie above the one at 300 K.", "The measured linear thermal expansion is 29.8 × 10⁻⁶/K, in the basal plane, from room temperature to 673 K, by powder diffraction (Wang et al., Inorganic Chemistry, 2020). Expansion usually quickens as a crystal warms, so a value that takes in higher temperatures tends to lie above the one at 300 K.", "The measured highest Raman-active phonon that isn't an LO mode is 793 cm⁻¹, by Raman spectroscopy, on a powder (Gerbig, thesis, 2014).", "A measured enthalpy of formation is usually for about 298 K, and from the elements in their standard states. It includes zero-point motion and the heat that the compound and its elements take up from 0 K, which a calculated formation energy leaves out.", "Measured: density 2.6 g/cm³ (hexagonal).", "Measured: formation enthalpy -513.2 kJ/mol (hexagonal, 298 K).", "Measured: formation enthalpy -1.324 eV/atom (298 K).", "Measured: formation enthalpy -511.7 kJ/mol (298 K).", "Measured: volume 12.40 Å³/atom (diffraction)."], "notes_on_the_results": {"notes": ["DFT reaches this structure both by itself and after a learned potential has taken the relaxation's first steps. No distortion of lower symmetry was looked for, except any that an order of spins or orbitals brings, so the crystal may be unstable against one.", "Through its 6 O, each Na shares edges with 12 Na, and corners with 6 Na (Na–O–Na 160 to 163°).", "Another structure of this formula, one built by analogy with a form of RbO, in space group Immm, lies 10 meV per atom above the crystal.", "The relaxed crystal is itself among the listed phases, one from the Materials Project, and the Materials Project or the COD lists a sample in its space group.", "No moments survive from a start with parallel spins.", "The band gap is indirect, from Γ to A. The least direct gap lies at A."]}, "run_times": {"relaxation_and_ground_state": ["r²SCAN single point, 3 runs (12 atoms): from 7 s (324 k-points) to 10 s (80 k-points, spin-polarised) on 4 vCPUs, summing to 27 s.", "r²SCAN relaxation, 2 runs (12 atoms, 80 k-points): 6 s (5 steps) and 13 s (7 steps) on 4 vCPUs.", "r²SCAN single point with band energies, 2 runs (12 atoms, 80 k-points): 5 s (bands at 6 k-points) and 8 s (bands at 69 k-points) on 4 vCPUs (AMD EPYC).", "Together these used 3.9 vCPU-minutes."]}}